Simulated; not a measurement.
{"formula": "MnGaPaO5", "space_group": "C2/c", "property": "effective masses", "method": {"name": "r²SCAN+U without spin–orbit coupling or phonons, as the bare bands' conductivity masses, averaged over each edge's carriers at 300 K", "program": "The DFT code and BoltzTraP2 26.3.1"}, "notes": ["A carrier's mass is the harmonic mean over directions.", "The distance to the next band is the least at one k-point, among the states within 0.1 eV of the edge.", "The moments are held in their order, which a real crystal may have lost at 300 K. Another order, even of nearly the same energy, can halve or double a heavy mass.", "Values are capped at 50 mₑ. A heavier mass is only rough, and the interpolation's noise can make it far too light.", "These masses can depend strongly on the U, and with the same U two codes differed by a quarter in one of our tests. Real carriers in such a crystal may hop as small polarons, which are left out.", "In reality an actinide's 5f bands are much changed by spin–orbit coupling and by correlation, which are left out, so the figures for any edge that is made of them are only a rough guide.", "Coordinates of k are in the reciprocal axes of the conventional cell.", "The remaining notes are on the crystal's structure and ground state.", "Few compounds of Pa have been made, so a missing competing phase is likelier than usual.", "In our tests on oxides of divalent Mn or Ni, the gap in r²SCAN with a U was mostly too narrow, by up to 1.8 eV.", "With spin–orbit coupling a gap in r²SCAN+U is usually too narrow, so it needn't be nearer the real one than the gap without.", "r²SCAN+U can choose the wrong magnetic order, or give one to a crystal that really has none."], "caution": "Some of these results are doubtful; see the notes after them.", "values": {"electron_mass_mₑ": "over 50", "electron_masses_by_direction_mₑ": {"at 4° from c": 44, "along b": "over 50", "at 4° from the normal to the bc plane": "over 50"}, "electron_density_of_states_mass_mₑ": 31, "effective_density_of_conduction_states_at_300_K_per_cm3": 4.4e+21, "conduction_bottom_at": "zone-boundary point k = (0, 1, 0)", "distance_to_the_next_conduction_band_of_its_spin_eV": 0.0, "hole_mass_mₑ": 3.1, "hole_masses_by_direction_mₑ": {"at 20° from a": 2.5, "along b": 2.8, "at 20° from the normal to the ab plane": 4.6}, "hole_density_of_states_mass_mₑ": 4.1, "effective_density_of_valence_states_at_300_K_per_cm3": 2.1e+20, "valence_top_at": "near k = (0.3, 0, 0.04)", "distance_to_the_next_valence_band_of_its_spin_eV": 0.11}, "structure": {"cell": {"a": 5.943, "b": 9.442, "c": 6.833, "beta": 99.27}, "sites": [["Mn", "4e", 0, 0.3207, 0.25], ["Ga", "4a", 0, 0, 0], ["Pa", "4e", 0, 0.6599, 0.25], ["O", "4e", 0, 0.8978, 0.25], ["O", "8f", 0.1581, 0.1652, 0.1195], ["O", "8f", 0.1716, 0.4103, 0.4973]], "relaxed_in": "r²SCAN+U (U = 1.7 eV on Mn)", "starting_structure": "a calculated one from the Alexandria database"}, "ground_state": {"method": "r²SCAN+U", "program": "dft", "energy_above_hull_meV_per_atom": 275, "magnetic_order": "antiferromagnetic"}, "notes_on_the_results": {"notes": ["Electrons, whose edge lies at the zone-boundary point k = (0, 1, 0): 44.0 mₑ at 4° from c, 74 along b and 93 at 4° from the normal to the bc plane, with a harmonic mean of 64. Their density-of-states mass, with all bands and valleys, is 31.3 mₑ. At the edge's own wavevector, the next band of its spin lies 0.10 eV higher. Among the states within 0.1 eV of the edge, that vertical distance falls to zero.", "HSE06 puts the conduction bottom at zone-boundary point k = (0, 1, 0.5), so the electrons' masses may differ from these."], "on_the_method": {"known_error": "We have no test on magnets or on bands as narrow as its electrons' and holes', whose masses depend strongly on the functional and the U, and whose real carriers often hop as small polarons."}}, "run_times": {"this_property": ["r²SCAN+U single point with band energies, 6 runs (16 atoms, 245 k-points, spin-polarised): from 58 s (bands at 1 k-point) to 6.8 min (bands at 289 k-points) on 16 vCPUs (Intel Xeon), summing to 18 min.", "BoltzTraP2, band interpolation and Boltzmann transport (16 atoms, 22 bands, 373 irreducible k-points): 14 s on 4 vCPUs (AMD EPYC).", "Together these used 4.8 vCPU-hours."]}}